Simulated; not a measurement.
{"material": "Ca on In₂AsP(110)", "family": "semiconductors under one contact", "design": {"semiconductor": "In2AsP", "face": "(110)", "contact": "Ca"}, "name": "Ca on In₂AsP(110)", "semiconductor": "In2AsP", "semiconductor_face": "(110)", "contact": "Ca", "contact_structure": "fcc", "contact_space_group": "Fm-3m", "spin": "none, so any magnetic order is left out", "terminating_element": null, "segregated_element": null, "method": "Periodic cells of alternating semiconductor and contact, each with two interfaces and its own orientation of the contact, which takes the strain. The learned potential PET-MAD chose each cell's endings and arrangement. Our DFT code then relaxed all but the semiconductor's middle in r²SCAN (with that build's own PAW datasets, at 480 eV). That build's own runs of the bulk crystals set its energies and levels against tables of the crystals' lattices, energies of formation and HSE06 band edges. Those tables and the comparison with measurements were made beforehand, with older builds of our DFT code. A barrier joins r²SCAN's Fermi level to the bulk's HSE06 band edges through the electrostatic potential in that middle, with spin–orbit coupling in the valence edge. It and the interface energy are means of the cell's two interfaces. The interface energy is against the bulk semiconductor and the strained contact, whose strain energy is the learned potential's, at the chemical potentials given, which are in the middle of any range that is left free, and against the pure element for any added atoms. That with no reservoir has each cell at the potentials that favour it least, of those that the two crystals allow with the difference between the two mixed elements held as given. A relaxation has settled once its forces are under 0.12 eV/Å and the next step promises under 0.03 eV, or once they are under 0.35 eV/Å and two steps have gained under 0.03 eV.", "check_against_measurements": {"summary": "The calculated electron barriers were compared with 84 published values, for cleanly laid metals and a few silicides on 16 semiconductors, and their difference between two semiconductors under one contact was 0.42 eV off (root mean square), or 0.38 eV without two partly finished cases. Diamond, SiC, GaN and ZnO were then set aside, as their barriers had been 0.6 to 1.2 eV off in separate checks of changing the contact, and on the other eleven it was 0.30 eV off, against 0.58 eV for predicting none, with barriers that were 0.16 eV too low on average, and nearly 0.4 eV on ZnS, ZnTe and CdTe. The difference between two contacts on one III–V crystal was worse than predicting none, and so was that between two nitrides or other such compounds on Si or Ge. On Ge, counting a later comparison, six of the seven contacts that were calculated under 0.35 eV measure 0.49 to 0.60. The ordered alloys, InAs, GaSb, AlSb, AlP, BP, BAs, BeTe, CdSe, the polar faces of CdS, compound contacts on any of these but Si and Ge, hole barriers, interface energies and the effect of changing the face are unchecked.", "properties": {"electron barrier": {"bar": "missed, with an error in a change of 0.42 eV, against a bar of 0.40 and 1.50 for predicting no change, once two partly finished cases are counted", "least_change_taken_as_resolved": "0.45 eV"}}, "failed": {"a barrier's change between two contacts on one III–V crystal": "an error in a change of 0.22 eV, against a bar of 0.40 and 0.17 for predicting no change", "a barrier's change between two nitrides or other such compounds on Si or Ge": "an error in a change of 0.36 eV, against a bar of 0.40 and 0.26 for predicting no change"}}, "notes": ["arsenic's chemical potential is against its layers as r²SCAN relaxed them, which lie much further apart than in grey arsenic", "every interface is clean and at 0 K; the search lets the outer 3 to 4 Å of each crystal mix, which for a reactive metal can take up most or all of the contact, as that may be only 11 Å thick", "the search is short and can miss the lowest arrangement, and the barriers have no image lowering or band bending", "the k-mesh is shifted to leave out the zone's centre, so states at a band's very edge aren't sampled; a negative barrier means that the Fermi level lies in the band, and its size is rough", "VASP supplied the band edges' small steps from the k-mesh to the true extrema, and the spin–orbit shift", "the two mixed elements' chemical potentials differ as the energies of formation of InAs and InP do, or as nearly as the contact allows", "In₂AsP is an ordered crystal, which stands for the alloy with equal parts"], "caution": "Some of these results are doubtful; see the notes after them.", "electron_barrier_eV": -0.34, "hole_barrier_eV": 1.09, "hse06_band_gap_eV": 0.75, "interface_energy_J_per_m2": -3.4, "interface_energy_with_no_reservoir_J_per_m2": -3.24, "values_are": "means over the cells", "cells_without_a_result": 0, "barrier_standard_error_eV": 0.53, "barrier_standard_error_is": "from the difference between a cell's two interfaces", "chemical_potentials_against_the_elements_eV": {"In": -0.37, "As": -0.39, "P": -0.37, "Ca": 0.0}, "cells": [{"contact_face": "(110)", "contact_strains_percent": [-6.6, -6.7], "area_angstrom2": 76.5, "formula": "As21Ca28In37P20", "electron_barrier_eV": -0.34, "hole_barrier_eV": 1.09, "interface_energy_J_per_m2": -3.4, "rough_electron_barriers_at_the_semiconductors_upper_and_lower_faces_from_the_field_in_its_middle_eV": [0.2, -0.87], "k_mesh": [4, 4, 1], "largest_force_eV_per_angstrom": 0.053, "relaxation_settled": true, "thickest_mixed_layer_angstrom": 7.7, "contact_atoms": 28, "contact_atoms_over_3.6_angstrom_from_the_semiconductors": 0, "structure_from_the_learned_potential": {"lattice_angstrom": [[4.248, 6.001, 0.0], [-8.496, 6.001, 0.0], [-1.05, 3.276, 39.886]], "species": ["In", "In", "As", "In", "As", "As", "Ca", "Ca", "Ca", "Ca", "In", "P", "Ca", "Ca", "P", "P", "Ca", "In", "Ca", "As", "As", "As", "In", "In", "In", "P", "In", "P", "In", "In", "P", "As", "As", "As", "In", "In", "In", "In", "P", "In", "P", "In", "P", "As", "As", "As", "In", "In", "In", "In", "P", "In", "P", "In", "P", "As", "As", "As", "In", "In", "In", "In", "P", "In", "P", "In", "P", "In", "In", "In", "As", "As", "As", "In", "P", "Ca", "In", "P", "Ca", "In", "P", "In", "As", "Ca", "Ca", "As", "Ca", "Ca", "Ca", "Ca", "P", "P", "In", "As", "Ca", "Ca", "Ca", "Ca", "Ca", "Ca", "Ca", "Ca", "Ca", "Ca", "Ca", "Ca"], "cartesian_positions_angstrom": [[-0.117, 4.71, -17.266], [-3.929, 8.48, -17.708], [2.443, 7.523, -17.937], [-1.946, 10.289, -16.431], [-5.379, 8.391, -15.317], [-1.703, 4.892, -14.918], [-2.756, 2.185, -15.203], [-2.68, 7.56, -14.617], [0.882, 3.995, -14.128], [-6.991, 6.428, -14.057], [-5.063, 3.93, -13.534], [2.74, 6.145, -13.617], [-4.531, 9.63, -12.535], [-2.355, 4.715, -11.963], [1.519, 2.274, -11.888], [-2.715, 7.525, -11.734], [0.194, 7.308, -11.654], [-0.674, 1.022, -11.325], [-5.344, 6.296, -10.847], [-0.146, 4.887, -9.748], [-4.226, 10.78, -9.738], [-4.139, 4.107, -9.601], [-2.277, 8.87, -9.578], [1.964, 3.35, -9.531], [-1.829, 2.808, -9.352], [-6.308, 7.551, -7.609], [-4.229, 5.902, -7.49], [-2.224, 7.496, -7.427], [-0.072, 6.094, -7.408], [-8.417, 6.064, -7.393], [2.164, 7.41, -7.3], [-4.248, 4.501, -5.309], [-4.248, 10.502, -5.309], [-0.0, 4.501, -5.309], [-2.124, 8.954, -5.309], [-6.372, 8.954, -5.309], [-2.124, 2.953, -5.309], [-4.248, 6.048, -3.186], [-2.124, 7.501, -3.186], [0.0, 0.047, -3.186], [-6.372, 7.501, -3.186], [0.0, 6.048, -3.186], [-2.124, 1.5, -3.186], [-4.248, 4.501, -1.062], [-4.248, 10.502, -1.062], [-0.0, 4.501, -1.062], [-2.124, 8.954, -1.062], [-6.372, 8.954, -1.062], [-2.124, 2.953, -1.062], [-4.248, 6.048, 1.062], [-2.124, 7.501, 1.062], [0.0, 0.047, 1.062], [-6.372, 7.501, 1.062], [0.0, 6.048, 1.062], [-2.124, 1.5, 1.062], [-4.248, 4.501, 3.186], [-4.248, 10.502, 3.186], [-0.0, 4.501, 3.186], [-2.124, 8.954, 3.186], [-6.372, 8.954, 3.186], [-2.124, 2.953, 3.186], [-4.248, 6.048, 5.309], [-2.124, 7.501, 5.309], [0.0, 0.047, 5.309], [-6.372, 7.501, 5.309], [-0.0, 6.048, 5.309], [-2.124, 1.5, 5.309], [-2.264, 3.026, 7.247], [-2.201, 8.903, 7.433], [2.092, 3.022, 7.444], [-0.039, 4.677, 7.526], [-4.396, 4.593, 7.566], [-4.196, 10.658, 7.619], [0.606, 1.171, 9.067], [-1.805, 1.884, 9.472], [-2.345, 5.122, 9.518], [1.007, 5.788, 9.903], [-2.666, 7.881, 9.784], [-6.238, 4.515, 10.487], [-5.698, 9.646, 10.699], [-6.939, 7.414, 11.58], [-0.852, 7.307, 11.701], [-3.593, 4.199, 12.05], [-0.99, 2.849, 12.012], [-4.191, 7.084, 12.206], [-3.854, 9.925, 12.762], [-1.219, 9.52, 14.1], [-7.89, 6.338, 14.233], [-6.189, 9.291, 14.209], [-2.28, 5.392, 14.606], [-0.439, 3.186, 14.853], [-5.162, 6.338, 15.073], [-0.849, 7.815, 17.215], [-5.11, 10.935, 16.573], [-3.981, 8.199, 16.688], [0.371, 4.678, 17.165], [-6.079, 5.085, 17.426], [-1.893, 1.673, 16.646], [-2.51, 6.722, 19.806], [-7.829, 7.866, 20.244], [0.869, 8.539, 20.046], [-5.169, 10.51, 19.401], [-2.081, 2.361, 23.503], [-5.912, 5.048, 21.527], [0.325, 5.058, 22.265], [-4.43, 8.525, 22.549]]}, "structure_relaxed_in_r2scan": {"lattice_angstrom": [[4.248, 6.001, 0.0], [-8.496, 6.001, 0.0], [-1.094, 3.248, 39.915]], "species": ["In", "In", "As", "In", "As", "As", "Ca", "Ca", "Ca", "Ca", "In", "P", "Ca", "Ca", "P", "P", "Ca", "In", "Ca", "As", "As", "As", "In", "In", "In", "P", "In", "P", "In", "In", "P", "As", "As", "As", "In", "In", "In", "In", "P", "In", "P", "In", "P", "As", "As", "As", "In", "In", "In", "In", "P", "In", "P", "In", "P", "As", "As", "As", "In", "In", "In", "In", "P", "In", "P", "In", "P", "In", "In", "In", "As", "As", "As", "In", "P", "Ca", "In", "P", "Ca", "In", "P", "In", "As", "Ca", "Ca", "As", "Ca", "Ca", "Ca", "Ca", "P", "P", "In", "As", "Ca", "Ca", "Ca", "Ca", "Ca", "Ca", "Ca", "Ca", "Ca", "Ca", "Ca", "Ca"], "cartesian_positions_angstrom": [[-0.082, 4.698, -17.25], [-3.93, 8.463, -17.714], [2.437, 7.554, -17.919], [-1.937, 10.286, -16.461], [-5.404, 8.426, -15.295], [-1.679, 4.896, -14.927], [-2.792, 2.199, -15.192], [-2.685, 7.547, -14.612], [0.896, 4.002, -14.093], [-6.965, 6.424, -14.074], [-5.07, 3.934, -13.554], [2.748, 6.165, -13.607], [-4.519, 9.634, -12.555], [-2.387, 4.711, -11.986], [1.529, 2.266, -11.878], [-2.75, 7.497, -11.7], [0.15, 7.325, -11.689], [-0.697, 1.069, -11.331], [-5.356, 6.264, -10.874], [-0.142, 4.887, -9.757], [-4.226, 10.783, -9.764], [-4.148, 4.112, -9.579], [-2.285, 8.855, -9.58], [1.972, 3.358, -9.541], [-1.853, 2.823, -9.348], [-6.319, 7.569, -7.592], [-4.242, 5.908, -7.501], [-2.224, 7.496, -7.408], [-0.076, 6.093, -7.425], [-8.415, 6.054, -7.42], [2.166, 7.408, -7.293], [-4.248, 4.501, -5.309], [-4.248, 10.502, -5.309], [0.0, 4.501, -5.309], [-2.124, 8.954, -5.309], [-6.372, 8.954, -5.309], [-2.124, 2.953, -5.309], [-4.248, 6.048, -3.186], [-2.124, 7.501, -3.186], [0.0, 0.047, -3.186], [-6.372, 7.501, -3.186], [0.0, 6.048, -3.186], [-2.124, 1.5, -3.186], [-4.248, 4.501, -1.062], [-4.248, 10.502, -1.062], [0.0, 4.501, -1.062], [-2.124, 8.954, -1.062], [-6.372, 8.954, -1.062], [-2.124, 2.953, -1.062], [-4.248, 6.048, 1.062], [-2.124, 7.501, 1.062], [0.0, 0.047, 1.062], [-6.372, 7.501, 1.062], [0.0, 6.048, 1.062], [-2.124, 1.5, 1.062], [-4.248, 4.501, 3.186], [-4.248, 10.502, 3.186], [0.0, 4.501, 3.186], [-2.124, 8.954, 3.186], [-6.372, 8.954, 3.186], [-2.124, 2.953, 3.186], [-4.248, 6.048, 5.309], [-2.124, 7.501, 5.309], [0.0, 0.047, 5.309], [-6.372, 7.501, 5.309], [0.0, 6.048, 5.309], [-2.124, 1.5, 5.309], [-2.238, 3.036, 7.252], [-2.168, 8.898, 7.454], [2.1, 2.998, 7.478], [-0.026, 4.682, 7.527], [-4.377, 4.598, 7.548], [-4.185, 10.665, 7.628], [0.576, 1.166, 9.075], [-1.83, 1.886, 9.478], [-2.358, 5.122, 9.538], [0.97, 5.803, 9.931], [-2.624, 7.878, 9.788], [-6.27, 4.527, 10.511], [-5.72, 9.636, 10.698], [-6.936, 7.403, 11.593], [-0.854, 7.339, 11.756], [-3.608, 4.163, 12.055], [-0.979, 2.847, 12.01], [-4.188, 7.087, 12.223], [-3.884, 9.931, 12.769], [-1.234, 9.533, 14.128], [-7.891, 6.345, 14.216], [-6.186, 9.272, 14.236], [-2.274, 5.396, 14.567], [-0.438, 3.194, 14.848], [-5.157, 6.356, 15.073], [-0.845, 7.86, 17.204], [-5.116, 10.948, 16.576], [-3.992, 8.198, 16.736], [0.34, 4.678, 17.185], [-6.1, 5.128, 17.449], [-1.91, 1.68, 16.605], [-2.468, 6.708, 19.806], [-7.772, 7.838, 20.233], [0.923, 8.521, 20.029], [-5.192, 10.504, 19.388], [-2.1, 2.339, 23.535], [-5.955, 4.982, 21.494], [0.325, 5.015, 22.243], [-4.451, 8.484, 22.524]]}}], "notes_on_the_results": {"notes": ["in cell 1 the two interfaces together are rich in the semiconductor's anions, as the search could choose among a face's endings and add atoms; a real contact with fewer to draw on could have another barrier", "in cell 1 none of the contact's atoms is clear of the semiconductor's, so the Fermi level is the reacted layer's, which needn't be a metal", "at electron barriers under 0.10 eV the Fermi level is inside r²SCAN's own conduction band, whose electrons may hold the barrier up", "in its cell the two crystals have mixed, so the interface isn't abrupt: the barrier there is that of the mixed layer found, and not of the contact's own crystal and face, and the interface energy includes the heat of that reaction, as far as this thin cell and short search let it go", "the search could add or remove atoms at the chemical potentials given, as if from a reservoir, and the interface energy includes what that gained; had the two crystals been their only source, with pure elements left over or the alloy's proportions shifted, the same cells would give −3.24 J/m², or less if those elements reacted in turn", "in cell 1 the thin contact has sheared, changed its structure or lost its order, as most atoms in its middle have left its crystal's sites, and the interface energy includes what that gained"]}, "run_times": ["structure search with the learned potential PET-MAD (106 atoms): 436 s on 16 vCPUs (AMD EPYC).", "r²SCAN relaxation of a contact's cell in our DFT code (106 atoms): 108 s on 16 vCPUs (Intel Xeon).", "r²SCAN single point of a contact's cell in our DFT code (106 atoms): 58 s on 32 vCPUs (AMD EPYC).", "r²SCAN single point of the bulk semiconductor in our DFT code (4 atoms): 8 s on 16 vCPUs (Intel Xeon).", "r²SCAN single points of the bulk references in our DFT code, 5 runs (1 to 4 atoms): 3 to 11 s each on 8 vCPUs (AMD EPYC, Intel Xeon)."]}